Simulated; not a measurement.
{"material": "amorphous Hf₉₄Y₆ oxide", "family": "amorphous high-κ oxides", "design": {"base": "Hf", "second": "Y", "second_percent": 6, "third": null, "third_percent": 0, "fourth": null, "fourth_percent": 0, "nitrogen": 0}, "nominal_atomic_percent": {"Hf": 31.65, "O": 66.33, "Y": 2.02}, "method": "One cell of this glass, which learned potentials quenched from the melt and DFT then relaxed. One cell's values scatter about the glass's. Springs kept the hot anions from pairing. So fast a quench leaves more disorder than a real glass has, and the composition may really crystallise or unmix. VASP then calculated the cells in r²SCAN+rVV10 at one k-point, without spin. A cell counts as relaxed if no force is over 0.15 eV/Å. A learned potential proposes how the ions follow a strain or a field, and directions in which it slides are pinned. That can leave one cell's modulus a fifth too high. The moduli are Voigt's averages, an upper bound. Neighbours are counted within 1.32 times the cation's usual distance to its three nearest anions, and their means are over the cations. The mean bond length averages each kind of bond's median. The formation energy is from the elements' crystals and molecules, whose runs had their own cutoff and k-meshes, with no correction. The electrons' responses are plain r²SCAN's. The spectrum is of independent electrons on a finer mesh, with the empty bands raised by HSE06's shift. Tauc's line is fitted where α is 30,000 to 200,000 per cm, and no gap is given where it ends well below the cells' lowest transitions. The index is at 633 nm, from ε∞ in a finite field, with that spectrum's dispersion.", "check_against_measurements": {"summary": "Against measurements on dense films and bulk glasses of oxides and oxynitrides, this method's mean error, and its root-mean-square error in a change, were: density 1% low and 5% (45 cases); Young's modulus 18% low and 21% (29 cases); index 1% high and 3% (34 cases); dielectric constant κ 3% low and 37% (76 cases); Tauc gap 13% low and 23% (31 cases, and 1 with no value). Over amorphous materials of all sorts, they were 1% high and 2% for 50 bond lengths, and 1% high and 13% for 53 coordination numbers. No formation energy or thermal conductivity was compared.", "properties": {"density": {"bar": "met", "least_change_taken_as_resolved": "12%"}, "Young's modulus": {"bar": "missed, with an error in a change of 21% (23% among films), against a bar of 11% and 64% for predicting no change", "least_change_taken_as_resolved": "26%"}, "refractive index": {"bar": "missed, with an error in a change of 4.1% among films, against a bar of 3.5% and 19% for predicting no change", "least_change_taken_as_resolved": "7%"}, "dielectric constant κ": {"bar": "missed, with an error in a change of 37% (45% among films), against a bar of 15% and 90% for predicting no change", "least_change_taken_as_resolved": "57%"}, "Tauc gap": {"bar": "missed, with an error in a change of 23%, against a bar of 9% and 39% for predicting no change", "least_change_taken_as_resolved": "26%"}, "mean bond length": {"bar": "missed, with an error in a change of 2.7% among films, against a bar of 2% and 22% for predicting no change", "least_change_taken_as_resolved": "4%"}, "mean coordination number": {"bar": "missed, with an error in a change of 13% (15% among films), against a bar of 10% and 69% for predicting no change", "least_change_taken_as_resolved": "17%"}}}, "atoms_in_the_cell": {"Hf": 32, "O": 67, "Y": 2}, "density_g_per_cm3": 9.418, "youngs_modulus_gpa": 152.008, "mean_coordination": 6.588, "mean_bond_length_angstrom": 2.127, "formation_energy_ev_per_atom": -3.739, "bulk_modulus_gpa": 156.658, "shear_modulus_gpa": 56.792, "failures": [], "structure_from_the_learned_potential": {"cubic_cell_side_angstrom": 10.732, "positions_angstrom": {"Hf": [[2.587, 7.927, 8.865], [3.661, 0.002, 0.122], [9.963, 4.983, 0.361], [7.818, 5.028, 3.128], [0.818, 3.514, 3.009], [9.746, 1.293, 0.315], [1.074, 0.123, 2.612], [5.659, 10.652, 4.563], [8.236, 0.455, 8.05], [8.503, 1.976, 4.09], [10.716, 6.73, 3.323], [5.359, 7.607, 4.851], [7.913, 8.536, 6.804], [4.654, 10.104, 7.521], [8.228, 3.81, 8.44], [6.724, 2.066, 1.256], [8.388, 8.909, 3.059], [10.583, 6.31, 8.072], [5.957, 2.961, 6.09], [1.33, 0.888, 8.527], [2.424, 5.289, 0.628], [3.8, 8.086, 1.994], [2.569, 1.115, 5.545], [4.409, 5.029, 3.516], [0.096, 3.138, 6.606], [2.501, 3.971, 8.325], [0.666, 8.318, 0.626], [5.005, 2.393, 9.27], [5.711, 5.081, 0.407], [5.228, 5.946, 7.759], [2.195, 6.309, 5.614], [3.94, 2.1, 2.686]], "O": [[2.635, 7.364, 0.039], [8.698, 6.841, 3.699], [7.538, 8.709, 1.403], [3.854, 4.239, 10.267], [2.576, 1.053, 1.525], [1.372, 6.602, 1.882], [9.645, 7.547, 6.789], [10.121, 0.569, 9.185], [1.599, 7.589, 7.137], [8.986, 5.733, 9.351], [2.0, 2.082, 3.767], [8.15, 2.939, 2.347], [7.415, 3.77, 4.711], [4.518, 9.239, 5.659], [3.497, 6.924, 3.852], [5.166, 8.896, 3.233], [6.131, 6.079, 3.666], [4.678, 9.2, 0.621], [6.085, 6.306, 9.594], [4.447, 8.257, 8.248], [9.051, 2.262, 7.376], [9.568, 4.671, 7.198], [7.135, 8.926, 4.784], [1.22, 5.07, 6.996], [0.988, 5.348, 9.752], [1.177, 5.134, 4.293], [7.856, 0.862, 0.135], [6.605, 10.2, 7.111], [10.224, 2.857, 4.645], [4.519, 3.704, 7.726], [7.569, 5.513, 1.118], [5.932, 1.14, 2.841], [3.824, 0.516, 3.951], [0.021, 10.302, 0.822], [2.276, 2.925, 6.465], [6.385, 7.208, 6.637], [0.621, 1.044, 6.642], [9.253, 3.226, 10.294], [4.584, 3.287, 4.544], [3.268, 5.964, 8.367], [1.295, 10.432, 4.536], [10.415, 8.715, 2.749], [0.902, 3.951, 1.002], [5.589, 3.825, 2.15], [8.106, 9.07, 8.772], [6.518, 3.413, 10.274], [0.964, 7.644, 4.783], [4.283, 5.867, 5.799], [4.965, 0.345, 9.268], [6.718, 2.07, 8.077], [9.874, 4.866, 2.551], [4.622, 1.158, 6.268], [4.765, 1.769, 0.627], [6.742, 4.575, 7.29], [2.204, 9.268, 1.85], [9.823, 7.034, 0.763], [8.64, 0.147, 3.346], [2.22, 9.963, 9.681], [10.609, 1.781, 2.155], [2.532, 10.401, 7.18], [2.923, 4.046, 2.417], [4.311, 6.091, 1.526], [7.0, 1.356, 5.309], [9.13, 10.221, 6.545], [0.422, 7.977, 9.35], [0.751, 2.875, 8.573], [2.966, 1.965, 9.172]], "Y": [[0.448, 9.336, 6.172], [7.888, 7.602, 10.391]]}}, "structure_relaxed_by_dft": {"cubic_cell_side_angstrom": 10.707, "positions_angstrom": {"Hf": [[2.581, 7.9, 8.84], [3.646, 10.702, 0.131], [9.904, 4.977, 0.381], [7.802, 5.02, 3.133], [0.812, 3.503, 3.001], [9.717, 1.296, 0.308], [1.066, 0.125, 2.608], [5.646, 10.617, 4.548], [8.208, 0.461, 8.001], [8.473, 1.972, 4.105], [10.702, 6.72, 3.311], [5.35, 7.584, 4.835], [7.9, 8.517, 6.763], [4.636, 10.077, 7.501], [8.197, 3.803, 8.431], [6.715, 2.067, 1.271], [8.377, 8.89, 3.045], [10.561, 6.286, 8.056], [5.923, 2.941, 6.084], [1.317, 0.878, 8.51], [2.416, 5.28, 0.62], [3.783, 8.056, 1.989], [2.561, 1.114, 5.527], [4.391, 5.01, 3.513], [0.086, 3.141, 6.593], [2.485, 3.957, 8.31], [0.675, 8.318, 0.616], [4.986, 2.388, 9.266], [5.707, 5.07, 0.409], [5.22, 5.937, 7.741], [2.191, 6.293, 5.601], [3.929, 2.091, 2.679]], "O": [[2.633, 7.347, 0.04], [8.683, 6.843, 3.692], [7.532, 8.693, 1.386], [3.866, 4.232, 10.244], [2.557, 1.066, 1.515], [1.402, 6.601, 1.889], [9.629, 7.525, 6.764], [10.081, 0.569, 9.147], [1.588, 7.549, 7.127], [8.956, 5.726, 9.338], [1.992, 2.072, 3.766], [8.143, 2.941, 2.357], [7.387, 3.761, 4.709], [4.504, 9.21, 5.646], [3.499, 6.912, 3.845], [5.156, 8.877, 3.22], [6.116, 6.067, 3.636], [4.673, 9.165, 0.615], [6.075, 6.296, 9.574], [4.444, 8.226, 8.231], [9.02, 2.266, 7.337], [9.532, 4.668, 7.184], [7.116, 8.908, 4.763], [1.204, 5.047, 6.975], [0.998, 5.334, 9.71], [1.186, 5.118, 4.283], [7.831, 0.858, 0.143], [6.584, 10.166, 7.081], [10.203, 2.852, 4.632], [4.507, 3.68, 7.714], [7.587, 5.479, 1.11], [5.929, 1.151, 2.859], [3.809, 0.5, 3.933], [0.025, 10.285, 0.805], [2.27, 2.915, 6.46], [6.376, 7.185, 6.617], [0.626, 1.046, 6.627], [9.22, 3.217, 10.267], [4.56, 3.257, 4.526], [3.258, 5.941, 8.341], [1.291, 10.408, 4.528], [10.409, 8.712, 2.74], [0.884, 3.961, 0.999], [5.591, 3.823, 2.15], [8.092, 9.059, 8.728], [6.514, 3.405, 10.255], [0.983, 7.635, 4.765], [4.285, 5.833, 5.775], [4.937, 0.343, 9.248], [6.699, 2.061, 8.065], [9.855, 4.86, 2.565], [4.602, 1.146, 6.259], [4.758, 1.763, 0.642], [6.719, 4.567, 7.278], [2.212, 9.268, 1.829], [9.823, 7.018, 0.783], [8.613, 0.157, 3.323], [2.203, 9.922, 9.669], [10.59, 1.784, 2.139], [2.522, 10.355, 7.169], [2.917, 4.029, 2.401], [4.302, 6.074, 1.52], [6.982, 1.344, 5.324], [9.111, 10.2, 6.492], [0.411, 7.956, 9.326], [0.732, 2.864, 8.56], [2.947, 1.954, 9.172]], "Y": [[0.453, 9.314, 6.164], [7.87, 7.599, 10.345]]}}, "run_times": ["melt and quench on the learned potential PET-MAD-S 1.6 (with VASP's single points, to correct its pressure), 6 runs (101 atoms): 7,618 to 12,310 s each on 4 vCPUs (AMD EPYC).", "r²SCAN+rVV10 relaxation in VASP, 6 runs (101 atoms): 448 to 2,681 s each on 16 vCPUs (AMD EPYC).", "r²SCAN response to a field in VASP, 4 runs (101 atoms): 1,623 to 1,997 s each on 16 vCPUs (AMD EPYC).", "r²SCAN+rVV10 force constants in VASP, 4 runs (101 atoms): 537 to 1,081 s each on 16 vCPUs (AMD EPYC, Intel Xeon).", "r²SCAN+rVV10 elastic constants in VASP, 6 runs (101 atoms): 908 to 1,448 s each on 16 vCPUs (AMD EPYC, Intel Xeon).", "HSE06 levels in VASP, 4 runs (101 atoms): 305 to 379 s each on 16 vCPUs (AMD EPYC).", "r²SCAN optical spectrum in VASP, 4 runs (101 atoms): 594 to 1,017 s each on 16 vCPUs (AMD EPYC)."]}